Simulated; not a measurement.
{"material": "amorphous Si₅₈Mg₄₂ oxynitride with 26% N", "nominal_atomic_percent": {"Mg": 17.51, "N": 15.16, "O": 43.14, "Si": 24.18}, "how_its_cells_were_made": "The learned potential PET-MAD-S 1.6 cooled 6 melts of about 101 atoms (starting temperature 3800 to 4100 K) at 83 to 90 K/ps, with its pressure corrected to DFT's, to 45% of their starting temperature, and then to 300 K in a few ps. VASP, in r²SCAN+rVV10 without spin, then relaxed each glass's atoms and volume at 0 K. Springs kept the hot anions from pairing. So fast a quench leaves more disorder than a real glass has, and the composition may really crystallise or unmix.", "cell": "Number 4 of 6. One cell's values scatter about the glass's.", "atoms_in_the_cell": {"Mg": 17, "N": 14, "O": 42, "Si": 23}, "structure": {"method": "A learned potential's quench, last relaxed in r²SCAN+rVV10 by our DFT code.", "cubic_cell_side_angstrom": 10.358, "positions_angstrom": {"Mg": [[8.88, 2.8, 0.04], [5.99, 2.69, 3.27], [9.67, 10.0, 4.65], [3.78, 9.69, 6.11], [9.72, 5.31, 1.58], [5.14, 1.69, 0.49], [4.95, 8.83, 9.52], [7.71, 7.39, 2.18], [9.79, 9.95, 8.17], [8.34, 3.79, 5.07], [3.38, 7.17, 4.51], [6.32, 3.67, 8.01], [4.6, 9.29, 2.82], [0.06, 7.09, 9.69], [0.6, 2.83, 3.06], [2.14, 9.56, 9.66], [7.14, 0.8, 5.92]], "N": [[2.95, 8.03, 2.51], [9.0, 0.8, 9.86], [7.47, 10.21, 7.79], [2.43, 4.54, 5.89], [9.16, 3.3, 2.01], [4.47, 3.44, 7.18], [9.81, 4.31, 9.19], [0.33, 8.83, 3.32], [6.24, 10.33, 10.32], [1.26, 7.28, 7.84], [3.12, 7.75, 10.01], [4.43, 5.54, 4.27], [9.05, 7.93, 8.07], [4.0, 2.64, 4.4]], "O": [[2.29, 4.48, 8.67], [2.69, 1.26, 6.33], [5.78, 5.42, 10.07], [8.64, 9.36, 1.4], [6.87, 7.03, 4.2], [2.39, 8.69, 5.11], [9.89, 1.18, 3.43], [1.05, 6.37, 0.95], [1.25, 2.75, 10.24], [9.23, 6.52, 3.08], [8.28, 6.42, 0.41], [9.73, 7.85, 5.52], [1.32, 0.31, 8.38], [7.4, 1.18, 2.04], [2.68, 0.19, 3.56], [7.51, 5.39, 8.35], [9.7, 5.6, 6.74], [6.86, 2.32, 9.34], [0.82, 2.71, 7.52], [8.09, 3.49, 6.97], [1.08, 6.37, 4.5], [6.79, 4.36, 4.12], [3.83, 6.19, 7.63], [3.26, 0.86, 0.05], [0.82, 0.53, 1.13], [2.41, 2.26, 2.13], [3.59, 5.62, 1.26], [2.01, 4.26, 3.54], [6.35, 8.86, 2.17], [6.61, 7.77, 9.14], [10.32, 0.5, 6.29], [10.22, 3.83, 4.73], [6.62, 7.9, 6.6], [4.82, 1.01, 2.48], [7.61, 9.58, 4.8], [5.18, 0.93, 6.13], [7.66, 2.06, 4.33], [5.0, 8.75, 4.72], [6.08, 5.94, 2.15], [5.23, 3.48, 1.48], [3.72, 8.82, 7.86], [0.27, 8.95, 10.09]], "Si": [[2.89, 7.41, 8.28], [6.56, 8.39, 5.06], [7.12, 10.04, 1.39], [7.38, 0.73, 9.25], [3.46, 1.53, 3.17], [7.49, 8.5, 7.84], [1.97, 1.57, 0.68], [5.09, 5.06, 1.16], [1.1, 4.8, 4.89], [0.96, 3.6, 8.88], [3.27, 4.67, 7.37], [10.23, 7.38, 4.0], [1.95, 9.02, 3.54], [9.85, 10.1, 0.52], [6.0, 5.69, 3.8], [10.16, 7.22, 7.0], [7.12, 6.28, 9.66], [1.2, 1.2, 7.07], [8.9, 4.64, 7.8], [4.12, 2.14, 6.14], [3.4, 4.27, 4.46], [2.6, 6.96, 1.12], [8.59, 1.97, 2.92]]}}, "density": {"method": "The volume that VASP's r²SCAN+rVV10 gave after the learned potential's quench.", "known_error": "It was 4% from the measured density (root mean square) in 45 oxide glasses and dense films.", "g_per_cm3": 2.88}, "thermal_conductivity": {"method": "Calculated by the harmonic theory of Allen and Feldman, in r²SCAN+rVV10 without spin, by our plane-wave PAW DFT code. That relaxed the cell's atoms again at its volume, to 0.003 eV/Å, and found its force constants by perturbation theory, at 500 eV and Γ. They were interpolated to 4×4×4 wavevectors, with the long-ranged forces of the Born charges. A mode's diffusivity sums its couplings to the others by the heat flux, and we gave that sum's delta function a Gaussian's standard deviation of 1.5 meV, which is four spacings of the lower half of the modes. The modes have Bose–Einstein statistics, and the structure is frozen at every temperature. Anharmonicity, the long free paths of sound waves, any electrons' heat and a film's interfaces are left out.", "known_error": "It usually reads low, and it failed its check on films. For about 55 bulk oxide glasses at room temperature, it gave a median 0.8 of the measured value, and 0.65 to 1.1 for eight in ten. About a quarter of those were measured as diffusivities, which we multiplied by our own heat capacities. For 19 oxide and nitride films the median was 0.8 too, but that range was 0.5 to 1.6, and it predicted the changes between one laboratory's films no better than assuming none. In–Zn and In–Ga–Zn oxides read 0.45 to 0.75, and no oxide of Hf or Zr could be checked. Other temperatures are nearly unchecked, and the cold values can be much lower still, as Si₃N₄'s was at 100 K.", "at_300_k_w_per_m_k": 1.15, "along_x_y_and_z_at_300_k_w_per_m_k": [1.19, 1.18, 1.08], "by_temperature_w_per_m_k": {"100 K": 0.503, "150 K": 0.756, "200 K": 0.933, "250 K": 1.06, "300 K": 1.15, "400 K": 1.26, "500 K": 1.33, "600 K": 1.38}}, "dielectric_response": {"method": "Perturbation theory in r²SCAN+rVV10 by our DFT code, on a shifted 2×2×2 mesh, with the ions' part from the harmonic modes at Γ. One soft mode can dominate that part in a cell.", "known_error": "These weren't themselves checked against measurements. In 356 oxide cells both constants were a median 2% above those of a method in VASP, whose static constant erred by about 25% against measured oxides. That one was 1.6 to 1.8 times too high for five of nine films with much La or Zr, and only 0.4 to 0.6 of the four highest measured constants, those of Nb₂O₅, SrTa₂O₆, LaLuO₃ and a bismuth borate.", "electronic_dielectric_constant": 2.95, "static_dielectric_constant": 8.53, "mean_born_charges_e": {"Mg": 2.05, "N": -2.13, "O": -1.82, "Si": 3.11}}, "run_times": ["r²SCAN+rVV10 relaxation, perturbation theory with a field and Allen–Feldman sums in our DFT code (96 atoms): 361 s on 16 vCPUs (AMD EPYC)."]}